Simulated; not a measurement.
{"property": "hyperfine couplings of a paramagnetic defect, as ESR and ENDOR would see them", "host": "4H-SiC", "formula": "SiC", "defect": "C on a site of Si next to Ga on a site of Si", "symbol": "C_Si–Ga_Si", "charge": 0, "spin_S": "1/2", "lies_on": "the hexagonal site of Si and the quasi-cubic site of Si", "method": "Every coupling is calculated by DFT, and not measured, in the plane-wave PAW program VASP 6.6.1 (a patched build), with the tensors as in Szász, Hornos, Marsman and Gali (Phys. Rev. B 88, 075202). Each is under its method's name: the screened hybrid HSE06; DD-PBE0, an unscreened hybrid with a share of 1/ε∞ = 0.151 of exact exchange (with ε∞ from r²SCAN in our DFT code); the meta-GGA r²SCAN; or the GGA PBEsol. With less exact exchange a trapped carrier tends to spread further. The cell has 160 sites, on r²SCAN's lattice from our DFT code, with the Γ point alone, a cutoff of 405 eV and the PAW files C, Ga_d_GW and Si_GW. The starting structure and the spin came from an earlier search over sites, shapes and spins, in r²SCAN and HSE06 in our DFT code. HSE06 relaxed it at that spin, aiming at forces under 0.05 eV/Å. Each method was then made self-consistent at that one structure and spin, from HSE06's orbitals. To show the one k-point's error, which is probably smaller in the hybrids, PBEsol was also run on a 2×2×2 Monkhorst–Pack mesh. The contact term includes VASP's perturbative term for the core's polarisation at C, which VASP finds with a GGA's potential in every method. It leaves out the frozen core's polarisation at Ga and Si. The calculation is scalar-relativistic, with no spin–orbit coupling, and so has no g shift and no orbital term. It has no vibrations either. Nuclear spins, moments and abundances are from EasySpin's table, after Stone (IAEA INDC(NDS)-0658 and 0650).", "lab_check": "For nuclei other than transition-metal guests' own, the method passed its check against 73 measured couplings of 45 centres: HSE06's median error in a coupling's size was 7%, with 65 within 30%. DD-PBE0's was 7%, r²SCAN's 10% and PBEsol's 19%. HSE06's median error in 16 measured quadrupole couplings' sizes was 8%, and 58 of 71 centres had the point group of their source's model. Signs weren't checked, and many of the measured values were read from abstracts or from others' tables. Another 8 measured centres have no finished calculation.", "known_error": "In tests in HSE06 on a few centres, the largest coupling of the atom with the most spin changed by up to 7% in a cell twice as large (5 centres, in SiC, AlN, Si₃N₄ and HfO₂), by up to 3% with a higher cutoff and finer grids (9 centres), and by under 1% when relaxed further (10). In the first two of those tests, weaker couplings changed by up to 11% and 6%. All of those were at the Γ point. For five more centres in smaller cells of InGaZnO₄, In₂O₃ and ZnO, three of them at a mean-value point, the higher cutoff and finer grids changed none by over 4%. In narrower gaps the spin reaches further, and the errors are larger: for Se⁺ in Si, in PBEsol, 512 sites on a mesh changed the nearest Si's coupling by about 20%, and a weaker one by over a factor of two. Each PAW file was tested on a few small radicals or free ions, against all-electron X2C in PySCF in the same functional, with the coupling's operator by our own code. Each isotope below has VASP's error in a for the worst test with s-like spin, and for the worst with pure p or d spin, whose a comes from polarisation alone, where there was such a test. Those errors are percentages of the all-electron HSE06 value, and a positive one lies on the side away from zero. With p or d spin, much of r²SCAN's and PBEsol's difference from HSE06 in a is this error in the core's treatment, so b and the atoms' spins compare the functionals more fairly. The field gradients weren't tested in that way. Quadrupole couplings of B, Zn, Ga, Ge and In may be somewhat off. Searching 61 defects again, with three times the random moves, found a lower state at 7 of their 183 stable charges (4%).", "definitions": "Couplings are for H = S·A·I, with the state's whole spin S, and include the sign of the isotope's magnetic moment. The isotropic part a is the contact term. The axial part b is half of the dipolar principal value of largest size, so an axial tensor has a + 2b along its axis and a − b across it. At g = 2, 28.0 MHz splits a line by 1 mT. Vzz is the electric field gradient's principal value of largest size, and η is |Vxx − Vyy|/|Vzz|. In the methods other than HSE06, b and Vzz are from the principal values whose axes lie nearest to HSE06's. An atom's spin is the net spin, in electrons, of all the space that is nearer to it than to any other atom, so a vacancy's is shared among its neighbours. The parts by angular momentum are those within its PAW sphere, which misses much of a diffuse orbital and can take in some of a neighbour's. Places are in Å from the defect's middle. They and the axes are in the Cartesian frame of the primitive cell below. A small v is a vacancy.", "structure_in_HSE06": {"in_words": "One C lies on a 4-fold site of Si, with 4 C at 1.59 to 1.68 Å. One Ga lies on a 4-fold site of Si, with 4 C at 1.97 to 2.20 Å. Those two atoms are 3.15 Å apart.", "atoms_as_element_x_y_z_spin": ["C 0.00 -0.92 -1.28 0.00", "Ga 0.00 0.92 1.28 0.05", "C -0.01 -1.05 0.31 0.43", "C 1.36 -0.13 -1.82 0.01", "C -1.36 -0.13 -1.82 0.01", "C 0.00 -2.50 -1.84 0.05", "C 1.63 1.79 0.59 0.07", "C 0.00 0.86 3.25 0.02", "C -1.64 1.78 0.59 0.07"]}, "spin_on_all_atoms_by_element": {"HSE06": {"C": 0.91, "Ga": 0.05, "Si": 0.04}, "DD-PBE0": {"C": 0.9, "Ga": 0.05, "Si": 0.05}, "r²SCAN": {"C": 0.92, "Ga": 0.04, "Si": 0.03}, "PBEsol": {"C": 0.89, "Ga": 0.04, "Si": 0.07}, "PBEsol on the mesh": {"C": 0.87, "Ga": 0.05, "Si": 0.08}}, "isotopes": {"⁶⁹Ga": {"I": "3/2", "γ/2π_MHz/T": 10.248, "Q_barn": 0.171, "natural_abundance_percent": 60.108, "tests_on_radicals": {"with s-like spin": {"all_electron_a_in_HSE06_MHz": 1783, "VASP's_error_percent": {"HSE06": -1, "r²SCAN": -3, "PBEsol": 0}}, "with pure p spin": {"all_electron_a_in_HSE06_MHz": -310, "VASP's_error_percent": {"HSE06": 22, "r²SCAN": 31, "PBEsol": 5}}, "VASP's_error_in_b_in_HSE06_percent": -2}}, "¹³C": {"I": "1/2", "γ/2π_MHz/T": 10.708, "natural_abundance_percent": 1.07, "tests_on_radicals": {"with s-like spin": {"all_electron_a_in_HSE06_MHz": 288, "VASP's_error_percent": {"HSE06": 1, "r²SCAN": 9, "PBEsol": 5}}, "with pure p spin": {"all_electron_a_in_HSE06_MHz": 83.2, "VASP's_error_percent": {"HSE06": 5, "r²SCAN": 40, "PBEsol": 19}}, "VASP's_error_in_b_in_HSE06_percent": 3}}, "²⁹Si": {"I": "1/2", "γ/2π_MHz/T": -8.465, "natural_abundance_percent": 4.6832, "tests_on_radicals": {"with s-like spin": {"all_electron_a_in_HSE06_MHz": -416, "VASP's_error_percent": {"HSE06": 1, "r²SCAN": -5, "PBEsol": 2}}, "with pure p spin": {"all_electron_a_in_HSE06_MHz": -145, "VASP's_error_percent": {"HSE06": 3, "r²SCAN": -15, "PBEsol": 8}}, "VASP's_error_in_b_in_HSE06_percent": -1}}}, "about_the_shells": "No symmetry was imposed on the runs. The approximate point group has those of the crystal's operations that keep the nearby atoms within 0.07 Å (0.2 Å in a flexible network, if its bonds match), and the main spins and their couplings within 15%, in HSE06 or on a mesh if one was run. Spins and tensors are averaged over it, since the supercell and its k-point often have less symmetry than the defect. Where they split like nuclei by more than that, the group found is too low. A shell is the nuclei of one element that lie about as far from the defect's middle and whose principal values match within about 5% of the largest, by symmetry or by chance. Its values are their mean, and its place, neighbours and axis are those of one of them. Only the defect's own atoms, those with the most spin and the most strongly coupled are given, and none that lies nearly as close to the defect's image in the next cell. The values are for one frozen structure, whose spin can be gathered on fewer atoms than ESR finds. A real centre that hops or tunnels between like distortions shows their average, and one on another of the host's sites may differ.", "approximate_point_group": "Cs", "shells": [{"nucleus": "⁶⁹Ga", "count": 1, "role": "the defect's own", "place_Å": "0.00 0.92 1.28", "from_the_nearest_atom_with_the_most_spin_Å": 2.2, "neighbours": "4 C at 1.97 to 2.20 Å", "spin_on_each_atom": {"HSE06": 0.054, "DD-PBE0": 0.05, "r²SCAN": 0.044, "PBEsol": 0.041, "PBEsol on the mesh": 0.048}, "spin_in_its_sphere_in_HSE06": {"s": -0.008, "p": 0.048, "d": 0.017}, "isotropic_a_MHz": {"HSE06": -178, "DD-PBE0": -145, "r²SCAN": -149, "PBEsol": -60.3, "PBEsol on the mesh": -62.7}, "axial_b_MHz": {"HSE06": 34.9, "DD-PBE0": 31.6, "r²SCAN": 29.2, "PBEsol": 23.3, "PBEsol on the mesh": 26.4}, "principal_values_in_HSE06_MHz": [-214, -212, -108], "axis_of_b_in_HSE06": "0.00 0.98 0.20", "quadrupole_coupling_eQVzz/h_MHz": {"HSE06": 58.7, "DD-PBE0": 54.4, "r²SCAN": 52.1, "PBEsol": 44.0, "PBEsol on the mesh": 46.9}, "η_in_HSE06": 0.0}, {"nucleus": "¹³C", "count": 1, "role": "the defect's own", "place_Å": "0.00 -0.92 -1.28", "from_the_nearest_atom_with_the_most_spin_Å": 1.59, "neighbours": "4 C at 1.59 to 1.68 Å", "spin_on_each_atom": {"HSE06": -0.004, "DD-PBE0": -0.001, "r²SCAN": -0.005, "PBEsol": 0.004, "PBEsol on the mesh": 0.004}, "spin_in_its_sphere_in_HSE06": {"s": -0.003, "p": -0.007}, "isotropic_a_MHz": {"HSE06": -17.6, "DD-PBE0": -14.7, "r²SCAN": -14.4, "PBEsol": -9.3, "PBEsol on the mesh": -9.63}, "core's_part_of_a_in_HSE06_MHz": 1.15, "axial_b_MHz": {"HSE06": 0.92, "DD-PBE0": 0.99, "r²SCAN": 0.88, "PBEsol": 1.0, "PBEsol on the mesh": 1.12}, "principal_values_in_HSE06_MHz": [-18.9, -18.0, -15.7], "axis_of_b_in_HSE06": "0.00 0.92 0.39"}, {"nucleus": "¹³C", "count": 1, "role": "the one with the most spin in HSE06", "place_Å": "-0.01 -1.05 0.31", "neighbours": "1 C at 1.59 Å, 2 Si at 1.93 Å and 1 Ga at 2.20 Å", "spin_on_each_atom": {"HSE06": 0.431, "DD-PBE0": 0.38, "r²SCAN": 0.365, "PBEsol": 0.261, "PBEsol on the mesh": 0.287}, "spin_in_its_sphere_in_HSE06": {"s": 0.015, "p": 0.233}, "isotropic_a_MHz": {"HSE06": 49.6, "DD-PBE0": 40.6, "r²SCAN": 68.5, "PBEsol": 24.8, "PBEsol on the mesh": 27.2}, "core's_part_of_a_in_HSE06_MHz": -48.7, "axial_b_MHz": {"HSE06": 41.4, "DD-PBE0": 36.8, "r²SCAN": 36.3, "PBEsol": 24.8, "PBEsol on the mesh": 27.2}, "principal_values_in_HSE06_MHz": [132, 9.04, 7.42], "axis_of_b_in_HSE06": "0.00 0.99 0.17"}, {"nucleus": "¹³C", "count": 1, "place_Å": "0.00 -2.50 -1.84", "from_the_nearest_atom_with_the_most_spin_Å": 2.59, "neighbours": "1 C at 1.68 Å and 3 Si at 1.93 Å", "spin_on_each_atom": {"HSE06": 0.047, "DD-PBE0": 0.045, "r²SCAN": 0.047, "PBEsol": 0.038, "PBEsol on the mesh": 0.041}, "spin_in_its_sphere_in_HSE06": {"s": 0.004, "p": 0.029}, "isotropic_a_MHz": {"HSE06": 22.8, "DD-PBE0": 20.4, "r²SCAN": 25.3, "PBEsol": 15.9, "PBEsol on the mesh": 17.9}, "core's_part_of_a_in_HSE06_MHz": -5.45, "axial_b_MHz": {"HSE06": 5.31, "DD-PBE0": 5.11, "r²SCAN": 5.21, "PBEsol": 4.24, "PBEsol on the mesh": 4.37}, "principal_values_in_HSE06_MHz": [33.4, 17.6, 17.4], "axis_of_b_in_HSE06": "0.00 0.85 0.52"}, {"nucleus": "²⁹Si", "count": 2, "place_Å": "-1.55 -1.79 1.20", "from_the_nearest_atom_with_the_most_spin_Å": 1.93, "neighbours": "4 C at 1.87 to 1.93 Å", "spin_on_each_atom": {"HSE06": 0.005, "DD-PBE0": 0.006, "r²SCAN": 0.003, "PBEsol": 0.008, "PBEsol on the mesh": 0.009}, "spin_in_its_sphere_in_HSE06": {"s": -0.003, "p": -0.003, "d": 0.009}, "isotropic_a_MHz": {"HSE06": 26.2, "DD-PBE0": 22.4, "r²SCAN": 22.7, "PBEsol": 13.4, "PBEsol on the mesh": 12.8}, "axial_b_MHz": {"HSE06": -1.21, "DD-PBE0": -1.16, "r²SCAN": -1.09, "PBEsol": -0.91, "PBEsol on the mesh": -0.86}, "principal_values_in_HSE06_MHz": [28.2, 26.6, 23.8], "axis_of_b_in_HSE06": "0.68 0.69 -0.24"}, {"nucleus": "¹³C", "count": 2, "place_Å": "-1.55 -3.58 0.63", "from_the_nearest_atom_with_the_most_spin_Å": 2.97, "neighbours": "4 Si at 1.88 to 1.89 Å", "spin_on_each_atom": {"HSE06": 0.058, "DD-PBE0": 0.057, "r²SCAN": 0.057, "PBEsol": 0.051, "PBEsol on the mesh": 0.049}, "spin_in_its_sphere_in_HSE06": {"s": 0.003, "p": 0.035}, "isotropic_a_MHz": {"r²SCAN": 11.5, "PBEsol": 4.92, "PBEsol on the mesh": 7.38}, "core's_part_of_a_in_HSE06_MHz": -7.37, "axial_b_MHz": {"HSE06": 6.55, "DD-PBE0": 6.47, "r²SCAN": 6.5, "PBEsol": 5.57, "PBEsol on the mesh": 5.12}, "principal_values_in_HSE06_MHz": [21.4, 1.87, 1.55], "axis_of_b_in_HSE06": "0.27 0.96 0.13"}, {"nucleus": "¹³C", "count": 2, "place_Å": "-1.64 1.78 0.59", "from_the_nearest_atom_with_the_most_spin_Å": 3.28, "neighbours": "3 Si at 1.85 to 1.88 Å and 1 Ga at 1.98 Å", "spin_on_each_atom": {"HSE06": 0.067, "DD-PBE0": 0.067, "r²SCAN": 0.065, "PBEsol": 0.058, "PBEsol on the mesh": 0.059}, "spin_in_its_sphere_in_HSE06": {"s": 0.002, "p": 0.04}, "isotropic_a_MHz": {"HSE06": 6.38, "DD-PBE0": 5.19, "r²SCAN": 10.1, "PBEsol": 3.8, "PBEsol on the mesh": 4.83}, "core's_part_of_a_in_HSE06_MHz": -8.34, "axial_b_MHz": {"HSE06": 7.39, "DD-PBE0": 7.28, "r²SCAN": 7.23, "PBEsol": 6.15, "PBEsol on the mesh": 6.05}, "principal_values_in_HSE06_MHz": [21.2, -1.14, -0.87], "axis_of_b_in_HSE06": "-0.45 0.89 -0.04"}, {"nucleus": "¹³C", "count": 2, "place_Å": "-3.09 4.43 0.62", "from_the_nearest_atom_with_the_most_spin_Å": 6.3, "neighbours": "4 Si at 1.89 Å", "spin_on_each_atom": {"HSE06": 0.026, "DD-PBE0": 0.028, "r²SCAN": 0.029, "PBEsol": 0.028, "PBEsol on the mesh": 0.024}, "spin_in_its_sphere_in_HSE06": {"s": 0.001, "p": 0.017}, "isotropic_a_MHz": {"HSE06": 3.32, "DD-PBE0": 2.93, "r²SCAN": 5.68, "PBEsol": 2.4, "PBEsol on the mesh": 4.28}, "core's_part_of_a_in_HSE06_MHz": -3.44, "axial_b_MHz": {"HSE06": 3.08, "DD-PBE0": 3.22, "r²SCAN": 3.33, "PBEsol": 3.1, "PBEsol on the mesh": 2.44}, "principal_values_in_HSE06_MHz": [9.47, 0.25, 0.23], "axis_of_b_in_HSE06": "-0.52 0.85 -0.05"}], "agreement_between_methods": {"about": "Each is against HSE06. The overlap is 1 − Σ|s − s′|/Σ(|s| + |s′|) over all atoms, and is 1 where their spins are the same. The counts and the mean are over the shells above that have a principal value of 5 MHz or more in HSE06, and the mean is of the changes' sizes, in the principal value whose axis lies nearest to that of HSE06's largest.", "DD-PBE0": {"overlap_of_the_atoms'_spins": 0.94, "shells_with_the_same_sign_of_a": "8 of 8", "same_strongest_shell": true, "mean_change_in_the_largest_principal_value_percent": 10}, "r²SCAN": {"overlap_of_the_atoms'_spins": 0.91, "shells_with_the_same_sign_of_a": "8 of 8", "same_strongest_shell": true, "mean_change_in_the_largest_principal_value_percent": 15}, "PBEsol": {"overlap_of_the_atoms'_spins": 0.78, "shells_with_the_same_sign_of_a": "8 of 8", "same_strongest_shell": true, "mean_change_in_the_largest_principal_value_percent": 35}}, "host_crystal": {"space_group": "P6_3mc", "primitive_cell_Å": ["3.0779 0.0000 0.0000", "-1.5390 2.6655 0.0000", "0.0000 0.0000 10.0772"], "supercell_matrix": [[0, 4, 0], [2, -1, -1], [-5, -2, 0]], "nearest_image_Å": 12.3}, "run_times": ["a rough start in PBEsol or PBEsol+U, an HSE06 relaxation, and the couplings in HSE06 and then in the three other methods, and in PBEsol on a mesh, in VASP (160 atoms): 3,392 s on 16 vCPUs (Intel Xeon)."]}